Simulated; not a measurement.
{"formula": "C18H10F4", "space_group": "P-1", "property": "refractive index and optical absorption", "method": {"name": "r²SCAN+rVV10 by independent particles, moved to HSE06's gap, without excitons, local fields, phonons or spin–orbit coupling", "program": "dft", "known_error": "In our tests on three crystals of molecules or rare-gas atoms the refractive index was 6 to 9% too high, partly because their relaxed cells are denser than the measured ones."}, "notes": ["Local fields, which are strong in a molecule or a molecular ion, would lower the index most along its bonds, and can halve the birefringence.", "The onsets rest on HSE06's gap, which is too narrow in such crystals, and leave out excitons, which lower a real edge and so take back much of that error, or reverse it. In our two tests, that gap lay 0.3 and 0.4 eV above the measured edge of absorption.", "Coordinates of k are in the reciprocal axes of the conventional cell.", "The remaining notes are on the crystal's structure and ground state.", "In a crystal of molecules, the gap in r²SCAN+rVV10 was typically 35 to 45% narrower than by G₀W₀ in our tests."], "structure": {"cell": {"a": 3.645, "b": 6.156, "c": 14.08, "alpha": 96.59, "beta": 90.4, "gamma": 98.26}, "sites": [["C", "2i", 0.0524, 0.3152, 0.2481], ["C", "2i", 0.0562, 0.0504, 0.1016], ["C", "2i", 0.1056, 0.3755, 0.3457], ["C", "2i", 0.1097, 0.1062, 0.2057], ["C", "2i", 0.1108, 0.1554, 0.9418], ["C", "2i", 0.1679, 0.2072, 0.0391], ["C", "2i", 0.2181, 0.223, 0.4002], ["C", "2i", 0.2233, 0.9572, 0.2638], ["C", "2i", 0.2793, 0.0151, 0.3615], ["H", "2i", 0.054, 0.5347, 0.3796], ["H", "2i", 0.0452, 0.5701, 0.7956], ["H", "2i", 0.3095, 0.3694, 0.0665], ["H", "2i", 0.2793, 0.7969, 0.2323], ["H", "2i", 0.375, 0.9035, 0.407], ["F", "2i", 0.2716, 0.2795, 0.4956], ["F", "2i", 0.2407, 0.3139, 0.8858]], "relaxed_in": "r²SCAN+rVV10", "starting_structure": "a measured one from the Crystallography Open Database"}, "values": {"refractive_index_at_long_wavelengths": 1.84, "electronic_permittivity": 3.39, "refractive_index_at_589_nm": 1.92, "refractive_index_at_589_nm_by_polarisation": {"nearly perpendicular to the bc plane": 1.56, "at 6° from b": 1.9, "nearly perpendicular to the ab plane": 2.23}, "birefringence_at_long_wavelengths": 0.553, "birefringence_at_589_nm": 0.669, "abbe_number": 14, "onset_of_direct_absorption_at_1_per_μm_eV": 3.94, "onset_above_band_gap_eV": 0.59, "onset_of_direct_absorption_at_10_per_μm_eV": 3.94, "direct_absorption_at_589_nm_per_μm": 0, "efficiency_of_an_ideal_solar_cell_0.5_μm_thick_by_direct_absorption_percent": 0.0}, "ground_state": {"method": "r²SCAN+rVV10", "program": "dft", "energy_above_hull_meV_per_atom": 233, "magnetic_order": "none"}, "notes_on_the_results": {"notes": ["Every transition is moved up by 0.67 eV, which makes the least direct gap 3.94 eV, as in HSE06. The band gap in HSE06 is 3.35 eV, and without phonons nothing is absorbed between the two.", "The transition across r²SCAN+rVV10's least direct gap, at the zone-boundary point k = (0, 0.5, −0.5), is allowed: its Kane energy 2|p|²/m is 2.32 eV, as a mean over polarisations.", "Some polarisation reaches 1 per μm at 3.94 eV, and at 4.92 eV all of them do, a spread of 0.98 eV. The first polarisation lies at 20° from c and the last nearly perpendicular to the ab plane, 15° apart.", "Up to 11 eV, the mean ε₂, smoothed by 0.1 eV, has 5 peaks, of which the lowest in energy and the most prominent are 6.7 at 4.2 eV, 2.5 at 5.3 eV, 6.9 at 6.1 eV and 1.7 at 6.9 eV.", "The remaining notes are on the crystal's structure and ground state.", "Its volume ends 7% smaller than in the measured structure from which it began. The calculation leaves out thermal and zero-point expansion."]}, "run_times": {"this_property": ["HSE06 single point with band energies (32 atoms, 36 k-points, bands at 6 k-points): 22 s on 16 vCPUs (AMD EPYC).", "r²SCAN+rVV10 single point with independent-particle optics (32 atoms, 56 k-points, 28-point k-mesh for the optics, 132 bands, k·p interpolation between the k-points): 23 s on 16 vCPUs (AMD EPYC).", "r²SCAN+rVV10 single point with independent-particle optics (32 atoms, 56 k-points, 1 k-point for the optics, 45 empty bands): 14 s on 16 vCPUs (AMD EPYC).", "Together these used 16 vCPU-minutes."]}}